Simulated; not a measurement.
{"formula": "BaAuScSe3", "space_group": "P2_1/m", "property": "band gap under pressure", "method": {"name": "r²SCAN+rVV10, from cells of slightly less and more volume with the shape and atoms relaxed, at 0 K", "program": "dft", "known_error": "In our tests of r²SCAN on nine mostly stiff crystals without moments, the gap's dE/d ln V was on average 1.0 eV from the measured one and its dE/dP 7 meV per GPa, though a soft crystal's error per GPa can be many times that."}, "notes": ["The slopes leave out spin–orbit coupling, which can change them."], "caution": "Some of these results are doubtful; see the notes after them.", "structure": {"cell": {"a": 8.203, "b": 4.094, "c": 9.461, "beta": 107.13}, "sites": [["Ba", "2e", 0.2203, 0.25, 0.2613], ["Au", "2e", 0.099, 0.25, 0.5937], ["Sc", "2e", 0.6807, 0.25, 0.1575], ["Se", "2e", 0.1026, 0.25, 0.8697], ["Se", "2e", 0.5489, 0.25, 0.8597], ["Se", "2e", 0.7159, 0.25, 0.4528]], "relaxed_in": "r²SCAN+rVV10", "starting_structure": "a calculated one from the Alexandria database"}, "values": {"gap_slope_with_pressure_meV_per_GPa": 3.6, "gap_slope_with_log_volume_eV": -0.18, "least_direct_gap_slope_with_log_volume_eV": -0.18, "hydrostatic_bulk_modulus_GPa": 50.6}, "ground_state": {"method": "r²SCAN+rVV10", "program": "dft", "energy_above_hull_meV_per_atom": 45, "band_gap_eV": 0.38, "band_gap_with_spin_orbit_eV": 0.34, "magnetic_order": "none"}, "notes_on_the_results": {"notes": ["With 1% less and more volume (steps of 0.01 in ln V), and the shape and atoms relaxed, the pressure changes by +0.52 and −0.49 GPa, which is a bulk modulus of 50.6 GPa. Each 1% of volume changes a by 0.61%, b by 0.23% and c by 0.14%, and the angles too.", "The r²SCAN+rVV10 gap changes by 0 meV when squeezed and by −3 meV when stretched, so dE/d ln V is −0.18 eV and dE/dP is 3.6 meV per GPa. The two sides differ, so that slope is rough.", "The gap stays direct, so the least direct gap has nearly the same slope.", "A slope of under 1 eV in the volume is within the method's error, so even its sign is unsure.", "The remaining notes are on the crystal's structure and ground state.", "In r²SCAN+rVV10, a gap as narrow as this crystal's is often half the real one, or less."]}, "run_times": {"this_property": ["r²SCAN+rVV10 relaxation in a fixed cell, 7 runs (12 atoms, 140 k-points): from 11 s (1 step) to 34 s (5 steps) on 16 vCPUs (AMD EPYC), summing to 2.6 min.", "r²SCAN+rVV10 single point with band energies, 3 runs (12 atoms, 80 k-points, bands at 57 k-points): 11 to 13 s each on 16 vCPUs (AMD EPYC), summing to 37 s.", "Together these used 52 vCPU-minutes."]}}